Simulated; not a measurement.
{"formula": "Nb2Se9", "space_group": "P-1", "property": "point defect", "of": {"defect": "Sb on Se's site", "site": ["Se", "2i", 0.0759, 0.8405, 0.1747]}, "method": {"name": "HSE06 supercell at one k-point, with the atoms held where r²SCAN+rVV10 left them after a search in PBEsol, and corrected for its size", "program": "VASP 6.6.1, with our DFT code for the band gap and the permittivities, and pydefect 0.10.1 for the correction", "known_error": "Only two deep acceptors' levels were checked, which were 0.06 and 0.13 eV deeper than measured."}, "notes": ["Only the nearest neighbours are listed, so longer bonds may be left out."], "caution": "The crystal's structure or ground state is in some doubt; see the notes after the results.", "structure": {"cell": {"a": 8.213, "b": 8.351, "c": 8.464, "alpha": 98.83, "beta": 94.66, "gamma": 91.96}, "sites": [["Nb", "2i", 0.0838, 0.1375, 0.1023], ["Nb", "2i", 0.4109, 0.4022, 0.3626], ["Se", "2i", 0.0515, 0.5936, 0.7793], ["Se", "2i", 0.0759, 0.8405, 0.1747], ["Se", "2i", 0.1089, 0.2878, 0.4146], ["Se", "2i", 0.1666, 0.0258, 0.8104], ["Se", "2i", 0.2303, 0.4265, 0.0884], ["Se", "2i", 0.311, 0.6824, 0.5046], ["Se", "2i", 0.4046, 0.0954, 0.1913], ["Se", "2i", 0.4646, 0.3039, 0.6445], ["Se", "2i", 0.4734, 0.6889, 0.917]], "relaxed_in": "r²SCAN+rVV10", "starting_structure": "a calculated one from the Materials Project"}, "values": {"host_band_gap_eV": 1.48, "stable_charges": [1, 0, -1], "transition_levels": [{"charges": "+1/0", "above_valence_band_eV": 0.15, "below_conduction_band_eV": 1.33}, {"charges": "0/-1", "above_valence_band_eV": 0.63, "below_conduction_band_eV": 0.85}]}, "ground_state": {"method": "r²SCAN+rVV10", "program": "our DFT code", "energy_above_hull_meV_per_atom": 0, "magnetic_order": "none"}, "notes_on_the_results": {"notes": ["Charges from +1 to −1 were calculated, in a supercell of 66 atoms whose images lie 11.9 Å apart. There, at one mean-value k-point, away from Γ, VASP relaxed nine defect structures with PBEsol, and then, with r²SCAN+rVV10, the best at each charge that the defect held. A relaxation stops, often at its first step in the second functional, once it is predicted to gain under 4 meV more in the first or 8 meV in the second, and that gain is counted. One that runs out of steps may have up to 50 meV left. The size correction (after Kumagai and Oba) uses a static permittivity of 7 to 22 by axis. Of three sites it is on the one that is lowest at a charge of −1, by 0.10 and 0.14 eV in PBEsol. Its other charges were started only there, and on another site its levels may differ. Of the nine sites that Se has, only three were calculated.", "VASP then ran HSE06 on three of the defect's structures and on the perfect cell, with the atoms held. Those are the states that were stable in r²SCAN or might become so, and the hybrid hasn't tested any other charge. The valence-band top is the perfect cell's highest level, moved by r²SCAN's step from its k-point to the true top, and the gap of 1.5 eV is HSE06's by our DFT code.", "As the Fermi level rises through the gap, the defect's charge goes from +1 to 0, then −1. (+1/0) lies 0.15 eV above the valence-band top and 1.33 eV below the conduction-band bottom. (0/−1) lies 0.63 eV above the valence-band top and 0.85 eV below the conduction-band bottom.", "Counting from the valence-band top, the study from r²SCAN+rVV10's energies, in the same gap, has (+1/0) at 0.23 eV; (0/−1) at 0.65 eV. Not all of that study's levels are settled.", "At a charge of −1, it has 2 Se at 2.56 to 2.75 Å and 2 Nb at 2.87 to 3.05 Å, where Se had 1 Se at 2.32 Å and 2 Nb at 2.64 Å, and lies 0.3 Å off the site. At a charge of 0, with one unpaired electron and 82% of the atoms' spin on two Nb, it has 2 Se at 2.56 to 3.02 Å and 2 Nb at 2.83 to 2.96 Å, where Se had 1 Se at 2.32 Å and 2 Nb at 2.64 Å. At a charge of +1, it has 2 Se at 2.57 to 3.09 Å and 2 Nb at 2.80 to 3.00 Å, where Se had 1 Se at 2.32 Å and 2 Nb at 2.64 Å.", "The remaining notes are on the crystal's structure and ground state.", "At its size, the gap in r²SCAN+rVV10 is typically 20 to 40% too narrow, by our tests, and can be under half the real one."]}, "run_times": {"this_property": ["Our DFT code, r²SCAN single point, 2 runs (22 atoms): 9 s (3×3×3 k-mesh) and 18 s (80 k-points) on 16 vCPUs (AMD EPYC).", "Our DFT code, r²SCAN single point with band energies, 4 runs (22 atoms): from 10 s (36 k-points, bands at 4 k-points) to 52 s (48 k-points, bands at 151 k-points) on 16 vCPUs (AMD EPYC), summing to 1.9 min.", "Our DFT code, HSE06 single point with band energies (22 atoms, 24 k-points, bands at 3 k-points): 6.0 min on 32 vCPUs (AMD EPYC).", "Our DFT code, r²SCAN DFPT Γ-point phonons, permittivity and Born charges with their ground state (22 atoms, 48 k-points, further k-points of its own for the field's response): 6.9 min on 16 vCPUs (AMD EPYC).", "pydefect, finite-size charge corrections, 10 runs: 2 s each on 4 vCPUs (AMD EPYC), summing to 20 s.", "Its runs, timed or not, include those on the perfect crystal, and the semilocal search for the defect's structures."]}}